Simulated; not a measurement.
{"formula": "NaMnS2", "space_group": "Pmn2_1", "property": "electric field gradients and quadrupole couplings", "method": {"name": "r²SCAN", "program": "dft", "known_error": "In our tests on 74 crystals, none a known magnet or with a U, 83 quadrupole couplings lay typically 10% from the measured ones, but small ones can be far off, and in four salts with nearly degenerate d orbitals Fe's Mössbauer splittings were mostly 1.6 to 3 times too large."}, "notes": ["The gradients are for atoms at rest. Vzz is the tensor's principal value of largest size. A coupling is the size of eQVzz/h, for the isotope's tabulated quadrupole moment Q (Stone, IAEA, INDC(NDS)-0833, 2021). A site's number counts its element's sites in the structure's order.", "The gradients are those of the magnetic state, whose order, uneven filling of the orbitals or slight distortion can give a site a gradient or an asymmetry that the structure's symmetry forbids. Where it makes a site's atoms differ, the largest is given. An NQR line leaves out the hyperfine field of that order, which would split it.", "The remaining notes are on the crystal's structure and ground state.", "r²SCAN can choose the wrong magnetic order, or give one to a crystal that really has none."], "caution": "The crystal's structure or ground state is in some doubt; see the notes after the results.", "values": {"sites": {"Na": {"Vzz_1e21_V_per_m2": 0.5, "asymmetry": 0.17, "Vzz_axis": "along a", "isotope": "23Na", "quadrupole_coupling_size_MHz": 1.25, "highest_NQR_line_MHz": 0.629}, "Mn": {"Vzz_1e21_V_per_m2": 1.23, "asymmetry": 0.69, "isotope": "55Mn", "quadrupole_coupling_size_MHz": 9.79, "highest_NQR_line_MHz": 2.73}, "S1": {"Vzz_1e21_V_per_m2": -6.07, "asymmetry": 0.24, "isotope": "33S", "quadrupole_coupling_size_MHz": 10.2, "highest_NQR_line_MHz": 5.14}, "S2": {"Vzz_1e21_V_per_m2": -3.98, "asymmetry": 0.15, "isotope": "33S", "quadrupole_coupling_size_MHz": 6.67, "highest_NQR_line_MHz": 3.35}}}, "structure": {"cell": {"a": 3.44, "b": 7.659, "c": 5.774}, "sites": [["Na", "2a", 0, 0.1265, 0], ["Mn", "2a", 0, 0.6213, 0.0092], ["S", "2a", 0, 0.1698, 0.4937], ["S", "2a", 0, 0.5841, 0.4512]], "relaxed_in": "r²SCAN", "starting_structure": "a guess, made by putting other elements into another crystal's structure, and relaxing or resizing it with learned potentials"}, "ground_state": {"method": "r²SCAN", "program": "dft", "energy_above_hull_meV_per_atom": 0, "magnetic_order": "antiferromagnetic"}, "notes_on_the_results": {"notes": ["The remaining notes are on the crystal's structure and ground state.", "Without a U, the gap in r²SCAN of a compound with moments on an open d shell can be several times too narrow."]}, "run_times": {"this_property": ["r²SCAN single point with electric field gradients (16 atoms, 144 k-points, spin-polarised): 36 s on 16 vCPUs (Intel Xeon)."]}}